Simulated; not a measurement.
{"formula": "RbFeMo2O8", "space_group": "P-3m1", "property": "relaxed structure and ground state", "method": {"name": "HSEsol", "program": "dft", "in_general": "The crystal is relaxed with density functional theory in a plane-wave PAW code, using HSEsol, a hybrid of PBEsol with a quarter of exact exchange at short range, with spin. DFT starts from a learned potential's guess (PET-MAD or PET-OMat) where that lies near the starting structure, and from the starting structure too where the guess goes far. A few collinear magnetic orders are tried wherever a moment survives, and the relaxation keeps the starting symmetry unless such an order lowers it. All this is at 0 K, for perfectly ordered crystals, without zero-point energy, spin–orbit coupling, a Hubbard U or long-range dispersion forces. Here r²SCAN relaxes each crystal first and searches its magnetic orders. HSEsol then relaxes it again on a coarser k-mesh, and its energy is corrected to the usual mesh by the change that r²SCAN shows between the two. In HSE06, where we tested it, that leaves an error of about 2 meV per atom in an insulator, and up to 20 in a metal. Where both functionals give a crystal no moments and a gap of over 0.15 eV, and r²SCAN shows that the coarser mesh displaces its structure, that is corrected in the same way.", "caveats": ["HSEsol keeps HSE06's screening length, which HSE06's authors chose partly by its agreement with 13 solids' measured band gaps, and this crystal may have been among them."]}, "structure": {"cell": {"a": 5.656, "c": 7.457}, "sites": [["Rb", "1a", 0, 0, 0], ["Fe", "1b", 0, 0, 0.5], ["Mo", "2d", "1/3", "2/3", 0.2698], ["O", "2d", "1/3", "2/3", 0.0417], ["O", "6i", 0.1624, 0.8376, 0.3429]], "relaxed_in": "HSEsol", "starting_structure": "a calculated one from the Materials Project", "before_relaxation": {"space_group": "P-3m1", "cell": {"a": 5.788, "c": 7.877}, "sites": [["Rb", "1a", 0, 0, 0], ["Fe", "1b", 0, 0, 0.5], ["Mo", "2d", "1/3", "2/3", 0.2791], ["O", "2d", "1/3", "2/3", 0.0568], ["O", "6i", 0.1614, 0.8386, 0.3486]]}}, "values": {"volume_Å3_per_atom": 17.22, "density_g_per_cm3": 3.71, "formation_energy_eV_per_atom": -1.996, "band_gap_eV": 3.88, "least_direct_gap_eV": 3.9, "magnetic_order": "antiferromagnetic", "net_spin_moment_μB_per_formula_unit": 0.0, "largest_atomic_spin_moment_μB": 4.06}, "notes_on_the_results": {"notes": ["Relaxed RbFeMo₂O₈: space group P-3m1, 12 atoms in the primitive cell, 17.22 Å³ per atom, 3.71 g/cm³", "Neighbours: Rb has 12 O (6 at 3.01 and 6 at 3.28 Å). Fe has 6 O at 1.98 Å [FeO₆ octahedron]. Mo has 4 O (1 at 1.70 and 3 at 1.76 Å) [MoO₄ tetrahedron]. O1 has 1 Mo at 1.70 Å and 3 Rb at 3.28 Å. O2 has 1 Mo at 1.76 Å, 1 Fe at 1.98 Å (Mo–O–Fe 162°) and 1 Rb at 3.01 Å. The shortest Fe–Mo distance is 3.69 Å, Rb–Fe 3.73 Å and Rb–Mo 3.84 Å.", "Formation energy: −1.996 eV per atom, from bcc Rb (space group Im-3m), ferromagnetic bcc Fe (space group Im-3m), bcc Mo (space group Im-3m) and O₂ molecules.", "Magnetism: antiferromagnetic, with no net moment. Spins are opposed in 2/3 of the Fe–Fe pairs at 5.66 Å and in all at 7.46 Å. The spins form alternating (011) layers, 4.1 Å apart. The moments within atomic spheres, whose radii are about 0.4 of each atom's shortest bond and so grow with it, are Fe ±4.06, O2 ±0.06 μB. r²SCAN searched the magnetic orders from five collinear starts, and its best with opposed spins was then relaxed in HSEsol, as were parallel spins. In HSEsol it lies 1.0 meV per Fe below them. In r²SCAN itself, the best order with opposed spins lies 3.9 meV per Fe below parallel spins.", "r²SCAN had relaxed the crystal to 17.49 Å³ per atom.", "Band gap (HSEsol): 3.88 eV, indirect. The least direct gap is 3.90 eV. That is in the zone of the magnetic cell, which is twice as large as the crystal's primitive cell and folds its bands. On this structure r²SCAN's gap is 2.11 eV, and its least direct gap is 2.15 eV."]}, "run_times": {"this_calculation": ["r²SCAN single point, 11 runs: from 6 s (12 atoms, 36 k-points, light settings) to 19 s (24 atoms, 24 k-points, spin-polarised, light settings) on 4 vCPUs (AMD EPYC), summing to 2.2 min.", "r²SCAN single point, 3 runs (spin-polarised): from 5 s (12 atoms, 288 k-points) to 15 s (24 atoms, 144 k-points) on 16 vCPUs, summing to 33 s.", "r²SCAN relaxation (12 atoms, 48 k-points, spin-polarised, 7 steps): 17 s on 4 vCPUs (AMD EPYC).", "HSEsol single point, 4 runs (spin-polarised): from 49 s (12 atoms, 48 k-points) to 7.3 min (24 atoms, 24 k-points) on 16 vCPUs, summing to 15 min.", "PBEsol+U single point, 2 runs (spin-polarised): 8 s (12 atoms, 18 k-points) and 10 s (24 atoms, 9 k-points) on 4 vCPUs.", "HSEsol relaxation, 2 runs (spin-polarised): 3.9 min (12 atoms, 48 k-points, 5 steps) and 22 min (24 atoms, 24 k-points, 4 steps) on 16 vCPUs (AMD EPYC).", "r²SCAN single point with band energies, 2 runs (24 atoms, 108 k-points, spin-polarised): 20 s (bands at 43 k-points) and 26 s (bands at 75 k-points) on 16 vCPUs.", "HSEsol single point with band energies (24 atoms, 30 k-points, bands at 7 k-points, spin-polarised): 16 min on 16 vCPUs (AMD EPYC).", "Together these used 16 vCPU-hours."]}}